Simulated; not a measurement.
{"formula": "La4InAl3", "space_group": "R-3m", "property": "relaxed structure and formation energy", "method": {"name": "r²SCAN", "program": "dft", "known_error": "On alloys and other crystals with few anions or none in our tests, it missed measured formation enthalpies by 0.05 eV per atom and volumes by 1.5% on average. Its competing phases and elements may have used any of our builds. Put on one zero, their energies agreed within 0.13 meV per atom in nine of ten, but about one magnetic run in fifty ended in another state."}, "notes": ["A learned potential took the relaxation's first steps, and DFT finished it. No distortion of lower symmetry was looked for, except any that an order of spins or orbitals brings, so the crystal may be unstable against one.", "The hull is built from a list of measured and predicted phases of these elements, in the same method. Most of those were relaxed by a learned potential and then loosely by DFT, which in a few left the potential's cell as it was.", "The states at the Fermi level are averaged over about 0.1 eV.", "A label such as La1 counts that element's sites, in the structure's order.", "The formation energy is relative to double hcp La, tetragonal In and fcc Al.", "Our list of phases has no other structure of this formula, so none was compared."], "values": {"formation_energy_eV_per_atom": -0.438, "energy_above_hull_meV_per_atom": 76, "cohesive_energy_eV_per_atom": 4.05, "band_gap_eV": 0.0, "states_at_fermi_level_per_eV_per_atom": 0.31, "unenhanced_sommerfeld_coefficient_mJ_per_K2_per_mol_of_atoms": 0.74, "density_g_per_cm3": 5.46, "volume_Å3_per_atom": 28.59, "magnetic_order": "none", "dimensions_of_bonding": 3, "is_polar": false, "nearest_neighbours_Å": {"La–Al": 3.27, "La–In": 3.36}, "neighbours": {"La1": "7 Al (4 at 3.31 and 3 at 3.37 Å), 1 In at 3.41 Å and 6 La (3 at 3.78 and 3 at 3.85 Å)", "La2": "5 Al (1 at 3.27, 3 at 3.30 and 1 at 3.37 Å), 3 In at 3.36 Å and 6 La (3 at 3.85 and 3 at 3.94 Å)", "In": "8 La (6 at 3.36 and 2 at 3.41 Å)", "Al1": "8 La (2 at 3.27 and 6 at 3.31 Å) [cube]", "Al2": "8 La (3 at 3.30, 1 at 3.31 and 4 at 3.37 Å)"}, "shortest_distances_of_other_pairs_Å": {"In–Al": 3.83, "Al–Al": 3.87}, "lowest_mixture_of_other_formulas": [{"formula": "LaAl", "space_group": "Cmcm", "share_of_atoms": 0.75, "formation_energy_eV_per_atom": -0.466, "structure_is_from": "the Materials Project"}, {"formula": "LaIn", "space_group": "I4/mmm", "share_of_atoms": 0.25, "formation_energy_eV_per_atom": -0.66, "structure_is_from": "our own calculations"}], "energy_above_that_mixture_meV_per_atom": 76}, "structure": {"cell": {"a": 5.447, "c": 26.709}, "sites": [["La", "6c", 0, 0, 0.1276], ["La", "6c", 0, 0, 0.3777], ["In", "3a", 0, 0, 0], ["Al", "3b", 0, 0, 0.5], ["Al", "6c", 0, 0, 0.2514]], "relaxed_in": "r²SCAN", "before_relaxation": {"source": "a calculated one from the Alexandria database", "space_group": "R-3m", "cell": {"a": 5.43, "c": 26.63}, "sites": [["La", "6c", 0, 0, 0.1276], ["La", "6c", 0, 0, 0.3777], ["In", "3a", 0, 0, 0], ["Al", "3b", 0, 0, 0.5], ["Al", "6c", 0, 0, 0.2515]]}}, "notes_on_the_results": {"notes": ["No lower state came from starting with parallel spins."]}, "run_times": {"relaxation_and_ground_state": ["The learned potential PET-MAD, first guess at the structure, which DFT may not use (8 atoms): 14 s on 4 vCPUs (AMD EPYC).", "r²SCAN single point, 5 runs (8 atoms): from 8 s (196 k-points, light settings) to 17 s (196 k-points, spin-polarised, light settings) on 4 vCPUs, summing to 64 s.", "r²SCAN relaxation (8 atoms, 196 k-points, 5 steps): 8 s on 16 vCPUs (AMD EPYC).", "r²SCAN single point with band energies (8 atoms, 196 k-points, bands at 98 k-points): 20 s on 4 vCPUs (AMD EPYC).", "Together these used 8.7 vCPU-minutes."]}}